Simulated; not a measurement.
{"step": "CH3CH(CH3)NCHCNC(CH2)CH3* → CH3CH(CH3)NCHCNC(CH2)CH2* + H*", "face": "Ni(111)", "about": "Part of a network of reactions for the thermal atomic layer deposition of Ni on itself. The slab was cut from the crystal at rev-vdW-DF2's lattice (a = 3.497 Å), and is 6.1 Å thick, with its lowest 50% of atoms held. It's a magnet in rev-vdW-DF2, with up to 0.7 μB on an atom, and the learned potentials that proposed its structures take no spin. In rev-vdW-DF2's tests of this slab with Cl, CO and an adatom, a finer k-mesh than the energies' moved an energy of adsorption by up to 0.01 eV (0.8%), a wider cell (where the site was the same) by 0.007 eV (0.4%), and more held layers by 0.01 eV (0.6%), where the percentages are of those energies' mean size. r²SCAN+rVV10 makes the clean slab a stronger magnet than rev-vdW-DF2 does (0.81 μB an atom against 0.65), and can stand apart on it: counted from CH₄ and H₂, it puts a C atom 0.48 eV higher, against at most 0.13 on the pure metals without spin.", "method": "Plane-wave PAW DFT in our DFT code. rev-vdW-DF2 made the structures and vibrations, from starts that learned potentials proposed, and r²SCAN+rVV10, optB88-vdW and RPBE are single points on those structures. optB88-vdW is close kin to rev-vdW-DF2, so their agreement shows little, and RPBE has no dispersion, so it binds large fragments too weakly. A star marks what is adsorbed. Each fragment is alone in its cell on a clean face, where a film that grows is crowded and rough. Energies are electronic, with no zero-point energy unless they say so. The slab is Ni100, with its lowest 50 atoms held, in a cell of 1.32 nm² by 22.5 Å, with a dipole correction. Its k-mesh is 2×2 shifted for structures and 2×2 shifted for energies, which are extrapolated from a Gaussian smearing of 0.2 eV. Each energy had a search for lower electronic states. rev-vdW-DF2's also tested for a magnet, and the other methods have spin only where it found one. Wavenumbers are with the slab held still, so by the reduced mass the stretch of a bond to one of its atoms is too low, by up to about half where that atom is much the lighter. Reactants and products are each at their lowest found, and apart, from runs that aren't among those timed here. Atoms count as bonded within 1.22 times the sum of their covalent radii plus 0.1 Å, and hollows of different stacking aren't told apart.", "search": "The learned potential PET-MAD began 18 scans and 40 guesses with the bonds half made, and refined the lowest, which it also tried at 24 other places. Another learned potential climbed from 32 copies of the lowest tops. DFT tried 2 of the lowest paths, and a lower one may exist. Moves between sites and conformers are taken to be faster than the step. One calculator jumped between all these structures, which is the likely cause of any warning on its trajectory's energy.", "known_errors": ["Against 15 barriers of small molecules on Ru, Rh, Ir and NiAl, derived from measurements (three are those of functionals that match molecular beams, one of them RPBE), the mean absolute error was 0.41 eV (46% of the mean size) in rev-vdW-DF2, 0.50 (55%) in r²SCAN+rVV10, 0.35 (39%) in optB88-vdW and 0.16 (18%) in RPBE. On average rev-vdW-DF2 put the 7 from the gas 0.56 eV (77%) too low, the 5 splittings on the surface 0.29 eV (31%) too low and the 3 recombinations 0.28 eV (22%) too high. In rev-vdW-DF2, 29 differences between them of over 0.2 eV (0.87 on average) were 58% off, and 86% had the right sign. So rev-vdW-DF2 missed our pass mark (0.2 eV and 25%, with differences under 50% off and 85% right in sign). RPBE met it. Trends between faces are barely tested. No measured case had a halogen, a precursor or a large ligand, or was on Mo or a silicide.", "A random 162 steps were searched again on PET-MAD alone, about three times as hard and from another seed. In rev-vdW-DF2 its top was over 0.1 eV lower (about 14% of a typical barrier) in 24, and that much higher in 11. Only 10 of the lower ones were converged saddles that lead to the products, and those were at most 0.5 eV lower.", "As a test of the program alone, VASP made r²SCAN+rVV10 single points on the same structures for 1099 steps of smaller fragments without spin. Its barriers differed from our DFT code's by a mean 0.004 eV (0.6% of their mean size), and by at most 0.03."], "outcome": "The top is a saddle that was converged on DFT's forces, with a negative curvature along its mode. DFT relaxations from its two sides gave the structures before and after it. Those could stop at 0.05 eV/Å, so either may be a shelf and no true minimum.", "top_above_the_reactants_eV": {"rev-vdW-DF2": 0.54, "r²SCAN+rVV10": 0.6, "optB88-vdW": 0.58, "RPBE": 0.66, "range": "0.12 eV, 20% of their mean size (0.06 eV without RPBE)"}, "reaction_energy_eV": {"rev-vdW-DF2": -0.13, "r²SCAN+rVV10": -0.1, "optB88-vdW": -0.12, "RPBE": 0.02, "range": "0.15 eV, of values near zero (0.03 eV without RPBE)", "signs": "too near zero to tell"}, "rates": {"about": "By transition-state theory, at kT/h over the highest in free energy of the top and the two sides, with no tunnelling, diffusion or count of equivalent paths. Where two fragments meet, a constant is per site, and is to be multiplied by both coverages. The adsorbate's atoms vibrate harmonically on a rigid slab, with imaginary modes and those under 50 cm⁻¹ raised to that, which understates the entropy of what is loosely bound.", "°C": [200, 300, 400], "forward": {"rev-vdW-DF2_zero_point_change_to_the_top_eV": -0.13, "rev-vdW-DF2_prefactor_over_the_top_at_300_°C_per_s": "3.3e+12", "log10_rate_constant_per_s": {"rev-vdW-DF2": [8.2, 9.0, 9.5], "r²SCAN+rVV10": [7.6, 8.5, 9.1], "optB88-vdW": [7.8, 8.6, 9.3], "RPBE": [6.9, 7.9, 8.7], "range": [1.3, 1.1, 0.8], "range_without_RPBE": [0.6, 0.5, 0.4]}}, "backward": {"rev-vdW-DF2_zero_point_change_to_the_top_eV": -0.04, "rev-vdW-DF2_prefactor_over_the_top_at_300_°C_per_s": "1.0e+13", "log10_rate_constant_per_s": {"rev-vdW-DF2": [6.2, 7.5, 8.3], "r²SCAN+rVV10": [5.9, 7.2, 8.1], "optB88-vdW": [5.9, 7.2, 8.1], "RPBE": [6.5, 7.7, 8.5], "range": [0.6, 0.5, 0.4], "range_without_RPBE": [0.3, 0.3, 0.2]}}}, "in_rev-vdW-DF2": {"apart": {"CH3CH(CH3)NCHCNC(CH2)CH3*": "C to 2 Ni (×2); C to 1 Ni (×2); N to 1 Ni; N to 2 Ni", "CH3CH(CH3)NCHCNC(CH2)CH2*": "C to 1 Ni (×4); N to 1 Ni; C to 3 Ni; N to 2 Ni", "H*": "H to 3 Ni"}, "along_the_path": {"before": {"eV_against_the_top_on_the_structures_mesh": -0.54, "parting_C5–H7_Å": 1.1, "bonded": "C to 2 Ni (×2); C to 1 Ni (×2); N to 1 Ni; N to 2 Ni"}, "top": {"eV_against_the_top_on_the_structures_mesh": 0.0, "parting_C5–H7_Å": 1.44, "bonded": "C to 1 Ni (×4); H to 1 Ni; N to 1 Ni; C to 3 Ni; N to 2 Ni"}, "after": {"eV_against_the_top_on_the_structures_mesh": -0.32, "parting_C5–H7_Å": 2.21, "bonded": "C to 1 Ni (×4); H to 3 Ni; N to 1 Ni; C to 3 Ni; N to 2 Ni"}}, "at_the_top": {"bonds_to_the_slab_Å": {"C1–Ni(s)": [1.99], "C4–Ni(s)": [2.19], "C5–Ni(s)": [2.13], "H7–Ni(s)": [1.61], "N9–Ni(s)": [1.96], "C10–Ni(s)": [1.89, 2.06, 2.34], "C11–Ni(s)": [2.04], "N13–Ni(s)": [1.93, 2.0]}, "own_bonds_Å": {"C1–C4": 1.46, "C4–C5": 1.47, "C4–N9": 1.39, "N9–C10": 1.39, "C10–C11": 1.44, "C11–N13": 1.41, "N13–C14": 1.5, "C14–C16": 1.53, "C14–C20": 1.53}, "bader_charge_e": -0.93, "bader_charges_e": {"C1": -0.12, "C4": 0.34, "C5": -0.11, "N9": -1.03, "C10": 0.14, "C11": 0.28, "N13": -0.99, "C14": 0.31, "C16": 0.02, "C20": 0.01}, "work_function_eV": {"clean": 5.34, "with_it": 4.33}, "d_band_centre_of_the_bonded_atoms_when_clean_eV": -1.46, "moment_of_the_cell_μB": {"clean": 64.57, "with_it": 61.48}, "largest_move_of_a_slab_atom_Å": 0.17, "wavenumbers_cm-1": "796i 72 76 93 111 149 190 205 218 236 247 303 315 357 364 373 389 414 424 447 477 521 569 589 602 656 791 827 836 876 900 909 921 922 974 1029 1048 1065 1100 1102 1130 1150 1174 1255 1280 1286 1314 1328 1342 1361 1395 1406 1425 1427 1442 1449 1488 2846 2933 2936 2975 2997 2999 3001 3004 3009 3013 3052 3078", "structure_Å": "C1 0.00 0.00 2.08; H2 -0.78 -0.69 2.42; H3 -0.04 0.98 2.56; C4 1.33 -0.60 2.00; C5 2.52 0.21 2.27; H6 2.32 1.13 2.82; H7 3.27 0.84 1.21; H8 3.38 -0.36 2.66; N9 1.37 -1.98 1.89; C10 2.51 -2.67 1.46; C11 2.69 -4.02 1.93; H12 2.04 -4.38 2.74; N13 3.83 -4.77 1.61; C14 4.55 -5.42 2.75; H15 5.37 -5.99 2.28; C16 5.17 -4.33 3.63; H17 5.78 -4.79 4.42; H18 4.38 -3.72 4.11; H19 5.81 -3.66 3.03; C20 3.67 -6.39 3.54; H21 2.88 -5.88 4.10; H22 3.21 -7.13 2.86; H23 4.29 -6.93 4.27; Ni(s) -0.35 0.29 0.14; Ni(s) 2.16 0.28 0.17; Ni(s) 0.83 -1.91 0.01; Ni(s) 2.04 -4.03 -0.01; Ni(s) 3.48 -1.92 0.02; Ni(s) 3.38 -6.08 0.15; Ni(s) 4.72 -4.03 0.07"}}, "notes": ["Whatever has over nine atoms other than H is in a wider cell than the rest. Each energy is taken against its own cell's clean slab."], "doubts": ["Some of these results are doubtful; see the notes after them."], "notes_on_the_results": {"doubts": ["CH3CH(CH3)NCHCNC(CH2)CH3* changes the cell's moment by -2.5 μB in rev-vdW-DF2, but by -0.4 in r²SCAN+rVV10, so their magnetic states may differ.", "CH3CH(CH3)NCHCNC(CH2)CH2* changes the cell's moment by -3.0 μB in rev-vdW-DF2, but by -0.7 in r²SCAN+rVV10, so their magnetic states may differ.", "The top changes the cell's moment by -3.1 μB in rev-vdW-DF2, but by -0.9 in r²SCAN+rVV10, so their magnetic states may differ."]}, "run_times": ["a search for a fragment's poses with the learned potential PET-MAD (123 atoms): 1,114 s on 16 vCPUs (Intel Xeon).", "a search for a step's saddles with the learned potential PET-MAD (123 atoms): 1,008 s on 16 vCPUs (Intel Xeon).", "rev-vdW-DF2 search for a saddle and its ends in our DFT code, with the learned potential PET-MAD choosing the steps (123 atoms): 3,412 s on 16 vCPUs (Intel Xeon).", "rev-vdW-DF2 relaxation of a slab in our DFT code (100 atoms): 535 s on 16 vCPUs (Intel Xeon).", "rev-vdW-DF2 single point on a slab in our DFT code, with a search for lower electronic states, 3 runs (100 to 123 atoms): 277 to 429 s each on 16 vCPUs (AMD EPYC, Intel Xeon).", "r²SCAN+rVV10 single point on a slab in our DFT code, with a search for lower electronic states, 2 runs (100 to 123 atoms): 543 to 1,034 s each on 16 vCPUs (AMD EPYC).", "optB88-vdW single point on a slab in our DFT code, with a search for lower electronic states, 2 runs (100 to 123 atoms): 272 to 319 s each on 16 vCPUs (AMD EPYC).", "RPBE single point on a slab in our DFT code, with a search for lower electronic states, 2 runs (100 to 123 atoms): 229 to 316 s each on 16 vCPUs (AMD EPYC, Intel Xeon).", "searches for saddles and their ends with a learned potential, and not DFT (123 atoms): 22 s on one shared H100.", "rev-vdW-DF2 force constants of an adsorbate by finite differences in our DFT code, 4 runs (123 atoms): 1,770 to 2,302 s each on 16 vCPUs (AMD EPYC, Intel Xeon)."]}